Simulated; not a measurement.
{"material": "monolayer MoSi₂N₄ on TiN(100)", "family": "contacts to monolayer semiconductors", "design": {"channel": "MoSi2N4", "contact": "TiN", "face": null}, "system": "monolayer MoSi₂N₄ on TiN(100)", "channel": "MoSi₂N₄", "contact": "TiN", "contact_structure": "rock salt", "contact_face": "(100)", "method": "One unstrained sheet on a slab of the contact, relaxed in r²SCAN+rVV10 by our DFT code, with 0.1 eV of Gaussian smearing, from a structure that the learned potential PET-MAD had chosen and relaxed. The free sheet's HSE06 band edges, with spin–orbit shifts from r²SCAN in VASP, are placed by the electrostatic potential at the sheet's innermost atoms. The values are the cells' weighted mean.", "check_against_measurements": {"summary": "Against published spectra of 18 monolayers on clean conductors (such as those of Bruix et al.), hole barriers were 0.20 eV off (root mean square, and 0.64 at worst), and the change from one channel to another 0.13 eV off, while three monolayer transistors' electron barriers (Xing et al. and Liu et al.) were 0.16 to 0.63 eV under the calculated ones. The change from one contact to another is much less sure: in those spectra it was 0.23 eV off, no better than predicting no change (0.20), and in devices, mostly of thicker flakes that were calculated as one sheet, it was 0.34 eV off against 0.42, a gain that rests on one laboratory's series, with only 5 of 14 large calculated changes measured at half their size or more. One more measured contact gave no result, as its relaxation didn't settle. A later comparison, with one spectrum each of MoSSe, WSSe, PtTe₂, phosphorene, arsenene and PbI₂ (such as that of Sakano et al.), was worse: their hole barriers were 0.38 eV off (0.73 for phosphorene), and a change of channel 0.41 eV, against 0.73 for predicting none. Beyond those, only the dichalcogenides of Mo and W, PtSe₂, InSe and GaSe were compared. The other properties, the metallic compounds and most of the other contacts weren't.", "properties": {"electron barrier": {"bar": "missed, with an error of 0.23 eV in a change of contact in spectra, against 0.20 for predicting no change, though it met the bar in devices and, over all the spectra, for a change of channel", "least_change_taken_as_resolved": "0.45 eV"}, "hole barrier": {"bar": "missed, with an error of 0.23 eV in a change of contact in spectra, against 0.20 for predicting no change, though it met the bar in devices and, over all the spectra, for a change of channel", "least_change_taken_as_resolved": "0.45 eV"}}, "failed": {"a barrier's change between two contacts, against spectra": "an error in a change of 0.23 eV, against a bar of 0.40 and 0.20 for predicting no change, though it beat that against devices"}}, "limits": "This is an ideal, clean and static contact to an undoped sheet, unlike a metal that is evaporated straight onto one. The free sheet's edges are moved rigidly, which leaves out the contact's screening of the gap and the mixing of their states. Barriers read from transistors can be far lower. Only pure Fe, Co and Ni have spin, and no charge density wave is looked for, though a contact's free top layer can relax into one. The sheet can shift one thin slab's work function by up to about 0.3 eV.", "definitions": "The electron barrier is the sheet's conduction edge less the Fermi level, and the hole barrier the Fermi level less its valence edge. The spacing is between the two facing planes of atoms. The work of separation parts the two without letting either relax.", "free_sheet": {"structure": "MoSi₂N₄ type (α₁)", "lattice_A": [2.889, 2.889], "ionisation_energy_eV": 5.873, "electron_affinity_eV": 3.496}, "values": {"electron_barrier_eV": -0.022, "hole_barrier_eV": 2.399, "work_function_of_slab_underside_eV": 2.814, "vacuum_level_change_on_adding_sheet_eV": 0.628, "rigid_work_of_separation_J_per_m2": 0.519, "spacing_between_outer_planes_A": 3.078}, "cells": [{"contact_thickness": "5 planes", "contact_strains": [0.0051, -0.0328], "area_A2": 43.38, "weight": 0.5, "values": {"electron_barrier_eV": -0.023, "hole_barrier_eV": 2.4, "work_function_of_slab_underside_eV": 2.792, "vacuum_level_change_on_adding_sheet_eV": 0.649, "rigid_work_of_separation_J_per_m2": 0.526, "spacing_between_outer_planes_A": 3.065}, "largest_force_eV_per_A": 0.034, "structure_from_learned_potential": {"cell_A": [[2.889, 0.0, 0.0], [0.0, 15.013, 0.0], [0.0, 0.0, 32.591]], "symbols": ["Mo", "N", "Si", "N", "N", "Si", "N", "Mo", "N", "Si", "N", "N", "Si", "N", "Mo", "N", "Si", "N", "N", "Si", "N", "Mo", "N", "Si", "N", "N", "Si", "N", "Mo", "N", "Si", "N", "N", "Si", "N", "Mo", "N", "Si", "N", "N", "Si", "N", "Ti", "Ti", "Ti", "Ti", "Ti", "N", "N", "N", "N", "N", "Ti", "Ti", "Ti", "Ti", "Ti", "N", "N", "N", "N", "N", "Ti", "Ti", "Ti", "Ti", "Ti", "N", "N", "N", "N", "N", "Ti", "Ti", "Ti", "Ti", "Ti", "N", "N", "N", "N", "N", "Ti", "Ti", "Ti", "Ti", "Ti", "N", "N", "N", "N", "N"], "positions_A": [[2.881, 14.728, 22.042], [2.88, 16.404, 23.283], [2.88, 16.4, 25.021], [4.325, 15.573, 25.535], [2.88, 16.403, 20.747], [2.883, 16.383, 19.036], [4.327, 15.527, 18.529], [4.325, 17.232, 22.017], [4.324, 18.894, 23.278], [4.324, 18.897, 25.018], [5.77, 18.066, 25.521], [4.325, 18.891, 20.726], [4.328, 18.905, 19.008], [5.773, 18.057, 18.434], [2.881, 19.726, 22.021], [2.88, 21.385, 23.315], [2.88, 21.392, 25.052], [4.325, 20.556, 25.545], [2.88, 21.417, 20.792], [2.883, 21.427, 19.087], [4.328, 20.599, 18.537], [4.325, 22.23, 22.074], [4.324, 23.893, 23.35], [4.324, 23.895, 25.084], [5.77, 23.055, 25.578], [4.325, 23.898, 20.832], [4.328, 23.914, 19.126], [5.772, 23.102, 18.565], [2.881, 24.732, 22.099], [2.88, 26.407, 23.354], [2.88, 26.403, 25.086], [4.325, 25.566, 25.591], [2.88, 26.408, 20.85], [2.883, 26.395, 19.147], [4.327, 25.576, 18.642], [4.326, 27.24, 22.093], [4.324, 28.92, 23.318], [4.325, 28.912, 25.054], [5.77, 28.081, 25.568], [4.325, 28.89, 20.789], [4.328, 28.879, 19.074], [5.772, 28.037, 18.558], [-0.001, 12.019, 15.504], [0.0, 8.996, 15.51], [-0.0, 5.997, 15.494], [-0.001, 3.001, 15.543], [0.0, 0.006, 15.494], [1.445, 13.521, 15.632], [1.445, 10.51, 15.628], [1.445, 7.498, 15.633], [1.445, 4.495, 15.633], [1.445, 1.51, 15.63], [1.445, 13.512, 13.478], [1.445, 10.509, 13.478], [1.445, 7.507, 13.478], [1.445, 4.504, 13.478], [1.445, 1.501, 13.478], [0.0, 0.0, 13.48], [0.0, 12.01, 13.48], [0.0, 9.008, 13.48], [0.0, 6.005, 13.48], [0.0, 3.003, 13.48], [0.0, 0.0, 11.344], [0.0, 12.01, 11.344], [0.0, 9.008, 11.344], [0.0, 6.005, 11.344], [0.0, 3.003, 11.344], [1.445, 1.501, 11.341], [1.445, 13.512, 11.341], [1.445, 10.509, 11.341], [1.445, 7.507, 11.341], [1.445, 4.504, 11.341], [1.445, 1.501, 9.216], [1.445, 13.512, 9.216], [1.445, 10.509, 9.216], [1.445, 7.507, 9.216], [1.445, 4.504, 9.216], [0.0, 3.003, 9.211], [0.0, 0.0, 9.211], [0.0, 12.01, 9.211], [0.0, 9.008, 9.211], [0.0, 6.005, 9.211], [2.889, 3.003, 7.201], [2.889, 0.0, 7.201], [2.889, 12.01, 7.201], [2.889, 9.008, 7.201], [2.889, 6.005, 7.201], [1.445, 4.504, 7.0], [1.445, 1.501, 7.0], [1.445, 13.512, 7.0], [1.445, 10.509, 7.0], [1.445, 7.507, 7.0]]}, "structure_after_dft": {"cell_A": [[2.889, 0.0, 0.0], [0.0, 15.013, 0.0], [0.0, 0.0, 32.591]], "symbols": ["Mo", "N", "Si", "N", "N", "Si", "N", "Mo", "N", "Si", "N", "N", "Si", "N", "Mo", "N", "Si", "N", "N", "Si", "N", "Mo", "N", "Si", "N", "N", "Si", "N", "Mo", "N", "Si", "N", "N", "Si", "N", "Mo", "N", "Si", "N", "N", "Si", "N", "Ti", "Ti", "Ti", "Ti", "Ti", "N", "N", "N", "N", "N", "Ti", "Ti", "Ti", "Ti", "Ti", "N", "N", "N", "N", "N", "Ti", "Ti", "Ti", "Ti", "Ti", "N", "N", "N", "N", "N", "Ti", "Ti", "Ti", "Ti", "Ti", "N", "N", "N", "N", "N", "Ti", "Ti", "Ti", "Ti", "Ti", "N", "N", "N", "N", "N"], "positions_A": [[2.87, 14.715, 22.071], [2.87, 16.388, 23.299], [2.869, 16.386, 25.035], [4.314, 15.557, 25.538], [2.87, 16.385, 20.809], [2.87, 16.374, 19.084], [4.315, 15.527, 18.591], [4.314, 17.218, 22.054], [4.314, 18.882, 23.298], [4.314, 18.884, 25.034], [5.758, 18.052, 25.529], [4.315, 18.882, 20.799], [4.315, 18.893, 19.07], [5.76, 18.048, 18.534], [2.87, 19.717, 22.059], [2.869, 21.376, 23.325], [2.869, 21.381, 25.06], [4.314, 20.545, 25.548], [2.87, 21.401, 20.842], [2.87, 21.407, 19.122], [4.314, 20.577, 18.6], [4.314, 22.22, 22.096], [4.314, 23.882, 23.349], [4.314, 23.885, 25.083], [5.758, 23.046, 25.572], [4.314, 23.889, 20.869], [4.315, 23.899, 19.146], [5.76, 23.079, 18.616], [2.87, 24.722, 22.113], [2.869, 26.394, 23.351], [2.869, 26.391, 25.083], [4.314, 25.555, 25.58], [2.87, 26.392, 20.878], [2.87, 26.384, 19.159], [4.314, 25.561, 18.664], [4.314, 27.227, 22.106], [4.314, 28.903, 23.324], [4.314, 28.898, 25.059], [5.758, 28.066, 25.562], [4.315, 28.88, 20.836], [4.315, 28.874, 19.109], [5.76, 28.036, 18.606], [-0.0, 12.019, 15.465], [-0.0, 9.0, 15.469], [0.001, 6.001, 15.455], [-0.001, 3.002, 15.489], [0.001, 0.004, 15.458], [1.444, 13.518, 15.612], [1.445, 10.51, 15.599], [1.445, 7.501, 15.608], [1.445, 4.5, 15.609], [1.445, 1.505, 15.604], [1.445, 13.512, 13.452], [1.445, 10.509, 13.452], [1.445, 7.507, 13.452], [1.445, 4.504, 13.452], [1.445, 1.501, 13.452], [0.0, 0.0, 13.442], [0.0, 12.01, 13.442], [0.0, 9.008, 13.442], [0.0, 6.005, 13.442], [0.0, 3.003, 13.442], [0.0, 0.0, 11.317], [0.0, 12.01, 11.317], [0.0, 9.008, 11.317], [0.0, 6.005, 11.317], [0.0, 3.003, 11.317], [1.445, 1.501, 11.32], [1.445, 13.512, 11.32], [1.445, 10.509, 11.32], [1.445, 7.507, 11.32], [1.445, 4.504, 11.32], [1.445, 1.501, 9.192], [1.445, 13.512, 9.192], [1.445, 10.509, 9.192], [1.445, 7.507, 9.192], [1.445, 4.504, 9.192], [0.0, 3.003, 9.198], [0.0, 0.0, 9.198], [0.0, 12.01, 9.198], [0.0, 9.008, 9.198], [0.0, 6.005, 9.198], [2.889, 3.003, 7.185], [2.889, 0.0, 7.185], [2.889, 12.01, 7.185], [2.889, 9.008, 7.185], [2.889, 6.005, 7.185], [1.445, 4.504, 7.007], [1.445, 1.501, 7.007], [1.445, 13.512, 7.007], [1.445, 10.509, 7.007], [1.445, 7.507, 7.007]]}}, {"contact_thickness": "6 planes", "contact_strains": [0.0051, -0.0328], "area_A2": 43.38, "weight": 0.5, "values": {"electron_barrier_eV": -0.022, "hole_barrier_eV": 2.399, "work_function_of_slab_underside_eV": 2.836, "vacuum_level_change_on_adding_sheet_eV": 0.607, "rigid_work_of_separation_J_per_m2": 0.511, "spacing_between_outer_planes_A": 3.091}, "largest_force_eV_per_A": 0.035, "structure_from_learned_potential": {"cell_A": [[2.889, 0.0, 0.0], [0.0, 15.013, 0.0], [0.0, 0.0, 34.745]], "symbols": ["Mo", "N", "Si", "N", "N", "Si", "N", "Mo", "N", "Si", "N", "N", "Si", "N", "Mo", "N", "Si", "N", "N", "Si", "N", "Mo", "N", "Si", "N", "N", "Si", "N", "Mo", "N", "Si", "N", "N", "Si", "N", "Mo", "N", "Si", "N", "N", "Si", "N", "Ti", "Ti", "Ti", "Ti", "Ti", "N", "N", "N", "N", "N", "Ti", "Ti", "Ti", "Ti", "Ti", "N", "N", "N", "N", "N", "Ti", "Ti", "Ti", "Ti", "Ti", "N", "N", "N", "N", "N", "Ti", "Ti", "Ti", "Ti", "Ti", "N", "N", "N", "N", "N", "Ti", "Ti", "Ti", "Ti", "Ti", "N", "N", "N", "N", "N", "Ti", "Ti", "Ti", "Ti", "Ti", "N", "N", "N", "N", "N"], "positions_A": [[1.833, 4.077, 24.244], [1.83, 5.743, 25.513], [1.831, 5.743, 27.246], [3.276, 4.904, 27.743], [1.828, 5.744, 22.998], [1.829, 5.754, 21.291], [3.271, 4.94, 20.746], [3.276, 6.58, 24.257], [3.276, 8.256, 25.504], [3.276, 8.251, 27.236], [4.721, 7.416, 27.745], [3.28, 8.25, 22.993], [3.285, 8.236, 21.288], [4.733, 7.411, 20.785], [1.833, 9.086, 24.238], [1.83, 10.765, 25.465], [1.831, 10.758, 27.202], [3.276, 9.928, 27.716], [1.827, 10.739, 22.931], [1.827, 10.728, 21.217], [3.268, 9.882, 20.699], [3.276, 11.587, 24.19], [3.276, 13.259, 25.439], [3.276, 13.257, 27.178], [4.721, 12.429, 27.689], [3.28, 13.262, 22.9], [3.285, 13.249, 21.188], [4.735, 12.394, 20.668], [1.832, 14.089, 24.177], [1.83, 15.75, 25.448], [1.831, 15.753, 27.187], [3.276, 14.921, 27.686], [1.825, 15.756, 22.902], [1.823, 15.771, 21.187], [3.261, 14.929, 20.616], [3.274, 16.586, 24.195], [3.276, 18.246, 25.487], [3.276, 18.251, 27.222], [4.721, 17.414, 27.716], [3.28, 18.272, 22.967], [3.287, 18.283, 21.262], [4.735, 17.461, 20.711], [-0.013, 12.015, 17.642], [0.005, 9.017, 17.648], [0.004, 5.999, 17.642], [-0.013, 2.994, 17.638], [0.02, -0.006, 17.672], [1.446, 13.516, 17.773], [1.449, 10.518, 17.774], [1.44, 7.51, 17.77], [1.448, 4.498, 17.774], [1.446, 1.493, 17.776], [1.445, 13.512, 15.608], [1.445, 10.509, 15.608], [1.445, 7.507, 15.608], [1.445, 4.504, 15.608], [1.445, 1.501, 15.608], [0.0, 0.0, 15.631], [0.0, 12.01, 15.631], [0.0, 9.008, 15.631], [0.0, 6.005, 15.631], [0.0, 3.003, 15.631], [0.0, 0.0, 13.524], [0.0, 12.01, 13.524], [0.0, 9.008, 13.524], [0.0, 6.005, 13.524], [0.0, 3.003, 13.524], [1.445, 1.501, 13.455], [1.445, 13.512, 13.455], [1.445, 10.509, 13.455], [1.445, 7.507, 13.455], [1.445, 4.504, 13.455], [1.445, 1.501, 11.309], [1.445, 13.512, 11.309], [1.445, 10.509, 11.309], [1.445, 7.507, 11.309], [1.445, 4.504, 11.309], [0.0, 3.003, 11.369], [0.0, 0.0, 11.369], [0.0, 12.01, 11.369], [0.0, 9.008, 11.369], [0.0, 6.005, 11.369], [2.889, 3.003, 9.226], [2.889, 0.0, 9.226], [2.889, 12.01, 9.226], [2.889, 9.008, 9.226], [2.889, 6.005, 9.226], [1.445, 4.504, 9.202], [1.445, 1.501, 9.202], [1.445, 13.512, 9.202], [1.445, 10.509, 9.202], [1.445, 7.507, 9.202], [1.445, 4.504, 7.201], [1.445, 1.501, 7.201], [1.445, 13.512, 7.201], [1.445, 10.509, 7.201], [1.445, 7.507, 7.201], [0.0, 6.005, 7.0], [0.0, 3.003, 7.0], [0.0, 0.0, 7.0], [0.0, 12.01, 7.0], [0.0, 9.008, 7.0]]}, "structure_after_dft": {"cell_A": [[2.889, 0.0, 0.0], [0.0, 15.013, 0.0], [0.0, 0.0, 34.745]], "symbols": ["Mo", "N", "Si", "N", "N", "Si", "N", "Mo", "N", "Si", "N", "N", "Si", "N", "Mo", "N", "Si", "N", "N", "Si", "N", "Mo", "N", "Si", "N", "N", "Si", "N", "Mo", "N", "Si", "N", "N", "Si", "N", "Mo", "N", "Si", "N", "N", "Si", "N", "Ti", "Ti", "Ti", "Ti", "Ti", "N", "N", "N", "N", "N", "Ti", "Ti", "Ti", "Ti", "Ti", "N", "N", "N", "N", "N", "Ti", "Ti", "Ti", "Ti", "Ti", "N", "N", "N", "N", "N", "Ti", "Ti", "Ti", "Ti", "Ti", "N", "N", "N", "N", "N", "Ti", "Ti", "Ti", "Ti", "Ti", "N", "N", "N", "N", "N", "Ti", "Ti", "Ti", "Ti", "Ti", "N", "N", "N", "N", "N"], "positions_A": [[1.824, 4.066, 24.252], [1.823, 5.731, 25.501], [1.823, 5.732, 27.234], [3.268, 4.893, 27.725], [1.822, 5.734, 23.022], [1.819, 5.74, 21.301], [3.262, 4.919, 20.78], [3.268, 6.568, 24.262], [3.268, 8.242, 25.494], [3.268, 8.239, 27.227], [4.712, 7.403, 27.726], [3.27, 8.236, 23.018], [3.272, 8.226, 21.297], [4.719, 7.399, 20.803], [1.824, 9.073, 24.247], [1.823, 10.749, 25.467], [1.823, 10.744, 27.202], [3.268, 9.913, 27.706], [1.821, 10.729, 22.976], [1.82, 10.722, 21.25], [3.262, 9.88, 20.747], [3.268, 11.574, 24.215], [3.269, 13.245, 25.448], [3.268, 13.244, 27.184], [4.712, 12.414, 27.685], [3.272, 13.245, 22.955], [3.274, 13.238, 21.23], [4.722, 12.39, 20.726], [1.824, 14.077, 24.204], [1.823, 15.738, 25.455], [1.823, 15.742, 27.191], [3.268, 14.909, 27.684], [1.821, 15.745, 22.958], [1.818, 15.756, 21.231], [3.259, 14.916, 20.696], [3.267, 16.576, 24.218], [3.268, 18.236, 25.482], [3.268, 18.241, 27.217], [4.712, 17.404, 27.705], [3.271, 18.257, 23.001], [3.274, 18.264, 21.281], [4.721, 17.438, 20.756], [-0.011, 12.014, 17.581], [0.004, 9.016, 17.585], [0.003, 6.001, 17.582], [-0.01, 2.998, 17.578], [0.013, -0.003, 17.6], [1.444, 13.514, 17.735], [1.446, 10.515, 17.738], [1.442, 7.509, 17.73], [1.446, 4.5, 17.736], [1.444, 1.496, 17.736], [1.445, 13.512, 15.558], [1.445, 10.509, 15.558], [1.445, 7.507, 15.558], [1.445, 4.504, 15.558], [1.445, 1.501, 15.558], [0.0, 0.0, 15.591], [0.0, 12.01, 15.591], [0.0, 9.008, 15.591], [0.0, 6.005, 15.591], [0.0, 3.003, 15.591], [0.0, 0.0, 13.489], [0.0, 12.01, 13.489], [0.0, 9.008, 13.489], [0.0, 6.005, 13.489], [0.0, 3.003, 13.489], [1.445, 1.501, 13.428], [1.445, 13.512, 13.428], [1.445, 10.509, 13.428], [1.445, 7.507, 13.428], [1.445, 4.504, 13.428], [1.445, 1.501, 11.298], [1.445, 13.512, 11.298], [1.445, 10.509, 11.298], [1.445, 7.507, 11.298], [1.445, 4.504, 11.298], [0.0, 3.003, 11.359], [0.0, 0.0, 11.359], [0.0, 12.01, 11.359], [0.0, 9.008, 11.359], [0.0, 6.005, 11.359], [2.889, 3.003, 9.236], [2.889, 0.0, 9.236], [2.889, 12.01, 9.236], [2.889, 9.008, 9.236], [2.889, 6.005, 9.236], [1.445, 4.504, 9.197], [1.445, 1.501, 9.197], [1.445, 13.512, 9.197], [1.445, 10.509, 9.197], [1.445, 7.507, 9.197], [1.445, 4.504, 7.212], [1.445, 1.501, 7.212], [1.445, 13.512, 7.212], [1.445, 10.509, 7.212], [1.445, 7.507, 7.212], [0.0, 6.005, 7.027], [0.0, 3.003, 7.027], [0.0, 0.0, 7.027], [0.0, 12.01, 7.027], [0.0, 9.008, 7.027]]}}], "notes_on_the_results": {"notes": ["in the slab's own method the sheet's conduction edge lies at −0.09 eV from the Fermi level, so with 0.1 eV of smearing electrons enter that band and hold the Fermi level there; the electron barrier uses HSE06's edge with its spin–orbit shift, which lies at +0.07 eV from that one"]}, "run_times": ["starting structure from the learned potential PET-MAD, 2 runs (92 to 102 atoms): 59 to 65 s each on 16 vCPUs (AMD EPYC).", "r²SCAN+rVV10 relaxation in our DFT code (92 atoms): 429 s on 16 vCPUs (AMD EPYC).", "r²SCAN+rVV10 single point in our DFT code, 2 runs (92 to 102 atoms): 102 to 227 s each on 60 vCPUs (AMD EPYC, Intel Xeon).", "r²SCAN+rVV10 single points on the whole and its two parts in our DFT code (92 atoms): 219 s on 16 vCPUs (AMD EPYC).", "r²SCAN+rVV10 relaxation in our DFT code (102 atoms): 210 s on 60 vCPUs (AMD EPYC).", "r²SCAN+rVV10 single points on the whole and its two parts in our DFT code (102 atoms): 406 s on 60 vCPUs (Intel Xeon)."]}